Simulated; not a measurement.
{"formula": "Ga2S3", "space_group": "P6_1", "property": "lattice thermal conductivity", "of": {"temperature_K": 300}, "method": {"name": "the phonons' Boltzmann equation with three-phonon, four-phonon and isotope scattering, and wave-like tunnelling between branches, on forces from r²SCAN", "program": "The DFT code, phono3py 4.13 and FourPhonon 1.3, with our own scripts for the force constants", "known_error": "In our test of r²SCAN near 300 K on 44 crystals that are bonded in three dimensions, it lay typically 13% above single crystals' measured values and 50% above polycrystals', and one in ten was off by a factor of 2."}, "notes": ["The conductivity is a mean over directions, for the perfect lattice as it is at 0 K, whether or not that survives to this temperature.", "The force constants were fitted to the forces in 48 randomly displaced supercells, with Born charges found by perturbation theory with r²SCAN.", "The strongest bonds set the cubic forces' share, which says little of a loosely held atom.", "The carriers' medians are weighted by the heat that each mode carries, and that of the free path needn't be the product of the other two. These medians follow whichever modes still carry the heat, so more scattering can raise them.", "Branches are counted from the lowest at each wavevector.", "The phonons' mesh has 147 wavevectors, and a listed mode's share of the heat is that of all its equivalent wavevectors together. The modes nearest Γ also stand for the longer waves that the mesh misses, so their shares, and those of the lowest frequencies, depend on the mesh.", "Tunnelling between branches is in the conductivity, and is left out of the shares of the heat and of the medians.", "The grains' walls are taken to scatter every phonon. The values by axis within one grain have the bulk crystal's tunnelling.", "An element's sites are numbered in the order in which the structure lists them.", "Wavevectors q are in the reciprocal axes of the conventional cell.", "The remaining notes are on the crystal's structure and ground state.", "The gap in r²SCAN is typically 20 to 30% too narrow, by our tests."], "structure": {"cell": {"a": 6.477, "c": 18.14}, "sites": [["Ga", "6a", 0.0055, 0.3316, 0], ["Ga", "6a", 0.0183, 0.364, 0.6636], ["S", "6a", 0.0014, 0.3457, 0.872], ["S", "6a", 0.0149, 0.3337, 0.5363], ["S", "6a", 0.0138, 0.6744, 0.7113]], "relaxed_in": "r²SCAN", "starting_structure": "a calculated one from the Materials Cloud three-dimensional crystals database, as copied in the data set Massive Atomic Diversity"}, "values": {"conductivity_W_per_m_K": 6.4, "conductivity_by_axis_W_per_m_K": {"a": 6.3, "b": 6.3, "c": 6.5}, "isotopically_pure_conductivity_W_per_m_K": 6.5, "conductivity_in_100_nm_grains_W_per_m_K": 3.0, "conductivity_by_axis_within_one_100_nm_grain_W_per_m_K": {"a": 3.0, "b": 3.0, "c": 2.9}, "frequency_below_which_heat_is_carried_in_100_nm_grains_cm-1": {"50%": 52, "90%": 104}, "percent_of_heat_by_the_lowest_three_branches_in_100_nm_grains": 48, "lattice_thermal_diffusivity_mm2_per_s": 3.8, "isochoric_heat_capacity_MJ_per_m3_K": 1.67, "heat_carriers": {"median_free_path_nm": 130, "median_speed_km_per_s": 2.4, "median_lifetime_ps": 43, "percent_of_heat_capacity_that_carries_half_the_heat": 0.53}, "frequency_below_which_heat_is_carried_cm-1": {"50%": 40, "90%": 73}, "percent_of_heat_by_frequency_cm-1": {"0 to 20": 6, "20 to 40": 44, "40 to 60": 30, "60 to 80": 12, "80 to 100": 3, "100 to 120": 2, "over 120": 3}, "percent_of_heat_by_branch": {"1": 26, "2": 22, "3": 14, "4": 7, "5": 14, "6": 2, "7 to 90": 14}, "modes_that_carry_the_most_heat": [{"branch": 5, "at": "q = (1/7, 0, 1/3)", "equivalent_wavevectors": 12, "frequency_cm-1": 46, "speed_km_per_s": 3.9, "lifetime_ps": 44, "percent_of_heat": 8.9}, {"branch": 1, "at": "q = (1/7, 0, 1/3)", "equivalent_wavevectors": 12, "frequency_cm-1": 26, "speed_km_per_s": 2.5, "lifetime_ps": 85, "percent_of_heat": 6.9}, {"branch": 3, "at": "q = (1/7, 0, 0)", "equivalent_wavevectors": 6, "frequency_cm-1": 34, "speed_km_per_s": 3.9, "lifetime_ps": 56, "percent_of_heat": 6.8}, {"branch": 2, "at": "q = (1/7, 0, 0)", "equivalent_wavevectors": 6, "frequency_cm-1": 24, "speed_km_per_s": 2.7, "lifetime_ps": 110, "percent_of_heat": 6.4}, {"branch": 1, "at": "q = (1/7, 0, 0)", "equivalent_wavevectors": 6, "frequency_cm-1": 21, "speed_km_per_s": 2.4, "lifetime_ps": 140, "percent_of_heat": 6.4}, {"branch": 2, "at": "q = (1/7, 0, 1/3)", "equivalent_wavevectors": 12, "frequency_cm-1": 30, "speed_km_per_s": 2.8, "lifetime_ps": 58, "percent_of_heat": 5.9}, {"branch": 1, "at": "q = (0, 0, 1/3)", "equivalent_wavevectors": 2, "frequency_cm-1": 16, "speed_km_per_s": 2.7, "lifetime_ps": 230, "percent_of_heat": 3.5}, {"branch": 2, "at": "q = (0, 0, 1/3)", "equivalent_wavevectors": 2, "frequency_cm-1": 16, "speed_km_per_s": 2.5, "lifetime_ps": 200, "percent_of_heat": 2.8}], "heat_capacity_weighted_anharmonic_linewidth_percent_of_frequency": 1.0, "cubic_forces_at_classical_thermal_displacements_percent_of_harmonic": 17, "four_phonon_percent_of_heat_carrying_phonons_scattering": 9, "tunnelling_percent_of_conductivity": 3}, "ground_state": {"method": "r²SCAN", "program": "dft", "energy_above_hull_meV_per_atom": 0, "magnetic_order": "none"}, "notes_on_the_results": {"notes": ["The conductivity would be 12% higher without four-phonon scattering, and unchanged in the relaxation-time approximation.", "Our own correction for the longest sound waves, which phono3py's mesh samples poorly, gives 19% of the conductivity.", "Tunnelling isn't calculated again for the mean values without four-phonon scattering, with one isotope of each element and in grains, but is held at 0.20 W/(m K).", "By the fitted force constants, the lowest optical mode at Γ is 45 cm⁻¹, moving the atoms mostly perpendicular to c, with 60% of its kinetic energy on Ga (30% on Ga1 and 30% on Ga2) and 40% on S (15% on S3 and 13% on S2); and the lowest mode of the waves that double the cell, at A, is 24 cm⁻¹, moving the atoms mostly perpendicular to c, with 60% of its kinetic energy on Ga (30% on Ga2 and 30% on Ga1) and 40% on S (14% on S3 and 13% on S2). Under 40 cm⁻¹ the fit can be off by tens of cm⁻¹, and can hide a weak instability.", "A separate calculation of its harmonic spectrum, by frozen waves, found no imaginary mode at its own wavevectors."]}, "run_times": {"this_property": ["Drawing of randomly displaced supercells: 2 s on 4 vCPUs (AMD EPYC).", "r²SCAN single point, 52 runs: from 11 s (90 atoms, 3 k-points) to 73 s (150 atoms, 2×2×2 k-mesh) on 16 vCPUs (AMD EPYC), summing to 23 min.", "r²SCAN DFPT permittivity and Born charges with their ground state (30 atoms, 50 k-points, further k-points of its own for the field's response): 99 s on 16 vCPUs (AMD EPYC).", "phono3py and FourPhonon, phonon Boltzmann transport with three-phonon scattering and randomly sampled four-phonon processes, after a fit of force constants to given forces (30 atoms, 147 three-phonon q-points): 4.2 min on 16 vCPUs (AMD EPYC).", "Together these used 7.6 vCPU-hours."]}}